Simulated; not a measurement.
{"formula": "Be2SnGeP4", "space_group": "I-4", "property": "doping limits", "method": {"name": "r²SCAN supercells of the charged native defects, at one k-point, corrected for their size, and set against HSE06's band edges", "program": "VASP 6.6.1, with our DFT code for the band edges and the permittivity, and pydefect 0.10.1 for the correction", "known_error": "Where two crystals' limits differed by 0.75 eV or more, the one with the lower value had reached the higher measured carrier density in 26 of 26 p-type pairs, mostly against three oxides, and 36 of 47 n-type ones, and in wide gaps the limits can be too hopeful by 0.7 eV or more."}, "notes": ["The limits are from vacancies of Be, Sn, Ge and P; interstitial Be, Sn, Ge and P; the antisites P on Be, P on Ge, P on Sn, Be on P, Ge on Be, Sn on Be, Be on Ge, Be on Sn, Ge on P, Ge on Sn, Sn on P and Sn on Ge. Net charges are in brackets, with any spin. With its electrons paired, each is taken at its usual charges, or, if it has none, at growing charges of both signs, up to one that is too great for it, and beyond 4 only as far as its ions' full charges lead. Unpaired electrons are tried where one of those states has a level for them. A listed state needn't be the defect's stable one anywhere in the gap, and at a high charge may include carriers that the host traps beside it. The supercell has 48 atoms, and its images lie 9.9 Å apart. There, at one mean-value k-point, away from Γ, VASP relaxed 96 defect structures with PBEsol, and then, with r²SCAN, each defect's best at each charge that it held. A relaxation stops, often at its first step in the second functional, once it is predicted to gain under 4 meV more in the first or 8 meV in the second, and that gain is counted. One that runs out of steps may have up to 50 meV left. The size correction (after Kumagai and Oba) uses a static permittivity of 11.3 to 11.4 by axis.", "A limit is the Fermi level at which the first of these native defects costs nothing, and says nothing of whether a dopant dissolves or is shallow.", "The remaining notes are on the crystal's structure and ground state.", "The gap in r²SCAN is typically 20 to 30% too narrow, by our tests."], "caution": "Some of these results are doubtful; see the notes after them.", "values": {"host_band_gap_eV": 1.63, "p_type_limit_above_valence_band_eV": -0.13, "n_type_limit_below_conduction_band_eV": 0.08, "growth_for_these_limits": "the best for each doping"}, "structure": {"cell": {"a": 5.298, "c": 10.646}, "sites": [["Be", "2a", 0, 0, 0], ["Be", "2c", 0, 0.5, 0.25], ["Sn", "2b", 0, 0, 0.5], ["Ge", "2d", 0, 0.5, 0.75], ["P", "8g", 0.2121, 0.235, 0.1302]], "relaxed_in": "r²SCAN", "starting_structure": "a calculated one from the Open Quantum Materials Database"}, "ground_state": {"method": "r²SCAN", "program": "our DFT code", "energy_above_hull_meV_per_atom": 15, "magnetic_order": "none"}, "notes_on_the_results": {"notes": ["Aligned by the mean electrostatic potential, HSE06's valence-band top lies 0.29 eV below r²SCAN's, and its conduction-band bottom 0.16 eV above r²SCAN's, whose gap is 1.18 eV with the supercell's settings. These values leave out spin–orbit coupling, which narrows the ground state's gap by 0.03 eV. The chemical potentials are bounded by the crystal's competing phases, calculated in our DFT code with r²SCAN at 0 K. Any lower form of its own formula is ignored. These energies put the crystal 15 meV per atom above its competing phases of other formulas, which is within the functional's error, so it is taken as level with them, which narrows the chemical potentials' range or fixes them.", "p-type limit: −0.13 eV, counted from the valence-band top into the gap, and so inside the band. Only with the Fermi level there would Ge on Be (2+) cost nothing. By HSE06's edges that is too near the edge to tell whether p-type doping is hindered. This is with chemical potentials, counted from the elements at 0 K, of −0.23 eV for Be, 0.00 eV for Sn, −0.16 eV for Ge and −0.49 eV for P, in equilibrium with elemental Sn, solid BeP₂ from the Materials Project, solid BeGeP₂ from the Materials Project and solid Be₃P₂ (structure by analogy). The limit depends on how stable solid Be₃P₂ really is, for which only a predicted structure was used.", "In that growth, with the Fermi level at the valence-band top, the formation energies, in the order in which the donors would pin it, are 0.25 eV for Ge on Be (2+), 0.34 eV for Sn on Be (2+), 0.43 eV for P on Sn (+), 0.44 eV for P on Ge (+), 1.07 eV for interstitial Be (2+), 1.62 eV for P on Be (3+), 2.60 eV for Be on P (3+), 2.25 eV for P on Be (2+, spin 1/2), 2.32 eV for Be on P (2+, spin 1/2), 1.28 eV for the P vacancy (+), 3.89 eV for interstitial P (3+), 5.28 eV for interstitial Sn (4+), 5.57 eV for interstitial Ge (4+), 4.42 eV for interstitial Sn (3+, spin 1/2), 3.06 eV for interstitial Ge (2+), 3.31 eV for interstitial P (2+, spin 1/2), 4.22 eV for interstitial Sn (2+), 2.32 eV for Be on P (+), 2.51 eV for P on Be (+), 2.73 eV for interstitial P (+), 4.04 eV for interstitial Ge (+, spin 1/2) and 5.30 eV for interstitial Sn (+, spin 1/2). Where a defect costs more at a greater charge, by these energies it never takes that charge with the Fermi level in the gap. Ge on Be (2+) has 4 P at 2.31 Å, where Be had 4 P at 2.18 Å.", "n-type limit: 0.08 eV, counted from the conduction-band bottom into the gap. With the Fermi level there, Be on Ge (2−) costs nothing. By HSE06's edges that is too near the edge to tell whether n-type doping is hindered. This is with chemical potentials, counted from the elements at 0 K, of −0.99 eV for Be, 0.00 eV for Sn, −0.16 eV for Ge and −0.11 eV for P, in equilibrium with elemental Sn, solid BeP₂ from the Materials Project, solid BeGeP₂ from the Materials Project and solid SnP from our own calculations. The limit depends on how stable solid SnP really is, for which only a predicted structure was used.", "In that growth, with the Fermi level at the conduction-band bottom, the formation energies, in the order in which the acceptors would pin it, are −0.15 eV for Be on Ge (2−), −0.06 eV for Be on Sn (2−), 0.68 eV for the Be vacancy (2−), 3.03 eV for the Ge vacancy (4−), 0.84 eV for Ge on P (−), 3.60 eV for the Sn vacancy (4−), 2.72 eV for the Ge vacancy (3−, spin 1/2), 2.85 eV for the Sn vacancy (3−, spin 1/2), 1.29 eV for Be on Ge (−, spin 1/2), 2.77 eV for the Ge vacancy (2−, spin 1), 1.39 eV for Be on Sn (−, spin 1/2), 2.87 eV for the Sn vacancy (2−, spin 1), 1.51 eV for Sn on P (−), 1.53 eV for the Be vacancy (−, spin 1/2), 4.85 eV for Be on P (3−), 1.72 eV for the P vacancy (−), 3.92 eV for Be on P (2−, spin 1/2), 2.94 eV for interstitial P (−), 3.22 eV for the Sn vacancy (−, spin 3/2), 3.24 eV for the Ge vacancy (−, spin 3/2) and 3.47 eV for Be on P (−, spin 1). Where a defect costs more at a greater charge, by these energies it never takes that charge with the Fermi level in the gap. Be on Ge (2−) has 4 P at 2.21 Å, where Ge had 4 P at 2.35 Å.", "The P vacancy (3+), the P vacancy (2+), interstitial Ge (3+), Be on P (5+) and Be on P (4+) are left out, since each doesn't hold that charge here, and takes electrons from the valence band or from distant atoms. The P vacancy (3−), the P vacancy (2−), interstitial P (3−), interstitial P (2−), Ge on Sn (2−), Ge on Sn (−), Sn on Ge (2−) and Sn on Ge (−) are left out, since each doesn't hold that charge here, and gives electrons to the conduction band or to distant atoms. Whether a defect holds a charge was tested only in PBEsol or r²SCAN, so a state that is left out might be held with the Fermi level between r²SCAN's band edge and HSE06's. Both limits lie beyond r²SCAN's own band edges, so such a state could pin the Fermi level sooner. A hole or an electron in a wide orbital that is made of a band's own states is taken to move with that band's edge from r²SCAN to HSE06. The formation energies above include that change, which is 0.57 eV for interstitial Ge (4+), 0.16 eV for interstitial Ge (+, spin 1/2), 0.16 eV for interstitial Sn (+, spin 1/2), 0.16 eV for P on Be (2+, spin 1/2), 0.32 eV for the Sn vacancy (4−), 0.65 eV for Be on P (3−), 0.32 eV for Be on P (2−, spin 1/2), 0.29 eV for Be on Ge (−, spin 1/2) and 0.29 eV for Be on Sn (−, spin 1/2)."]}, "run_times": {"this_property": ["Our DFT code, r²SCAN single point (8 atoms, 75 k-points): 8 s on 4 vCPUs (Intel Xeon Platinum 8259CL).", "Our DFT code, HSE06 single point with band energies, 2 runs (8 atoms, 5×5×5 k-mesh): 53 s (bands at 1 k-point) and 65 s (bands at 3 k-points) on 16 vCPUs (Intel Xeon).", "Our DFT code, r²SCAN single point with band energies (8 atoms, 128 k-points, bands at 4 k-points): 6 s on 4 vCPUs (AMD EPYC).", "Our DFT code, r²SCAN DFPT Γ-point phonons, permittivity and Born charges with their ground state (8 atoms, 144 k-points, further k-points of its own for the field's response): 26 s on 16 vCPUs (AMD EPYC).", "pydefect, finite-size charge corrections, 145 runs: 1 to 3 s each on 4 vCPUs, summing to 4.9 min.", "Its runs, timed or not, include those on the perfect crystal, and any on an element, but not those behind its hull of competing phases."]}}